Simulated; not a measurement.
{"formula": "SrBr2·6H2O", "space_group": "P321", "property": "electronic permittivity and Born charges", "method": {"name": "HSE06 perturbation theory, with the ions held, on the structure from r²SCAN+rVV10", "program": "dft", "known_error": "In our tests of HSE06 on 19 crystals without moments, the electronic permittivity was typically 2% from the measured one, and at worst 35% too low, but no tested crystal was molecular or hydrogen-bonded."}, "notes": ["The indices and the reflectance, at normal incidence, hold well below the gap and above the vibrations, and the polarisability is by Clausius and Mossotti's relation. A single permittivity is a mean over directions, and the single index and the reflectance follow from the mean electronic permittivity. The principal indices are listed lowest first, and the birefringence is their spread.", "Tensors have x along a and y in the plane of a and b, and a Born tensor is that of the atom at its site's listed position, with a row for each direction of the field. An element's sites are numbered in the structure's order.", "The structure's stability wasn't tested in HSE06.", "The remaining notes are on the crystal's structure and ground state.", "The gap in r²SCAN+rVV10 is typically 20 to 30% too narrow, by our tests."], "structure": {"cell": {"a": 8.149, "c": 4.067}, "sites": [["Sr", "1a", 0, 0, 0], ["O", "3e", 0.3135, 0, 0], ["O", "3f", 0.786, 0, 0.5], ["H", "6g", 0.0954, 0.4331, 0.9044], ["H", "6g", 0.1088, 0.767, 0.4789], ["Br", "2d", "1/3", "2/3", 0.5593]], "relaxed_in": "r²SCAN+rVV10", "starting_structure": "a measured one from the Crystallography Open Database"}, "values": {"electronic_permittivity": 2.45, "refractive_index": 1.57, "principal_refractive_indices": [1.533, 1.582, 1.582], "birefringence": 0.049, "reflectance_below_the_gap": 0.049, "electronic_polarisability_Å3_per_formula_unit": 18.2, "electronic_permittivity_tensor": [[2.5, 0, 0], [0, 2.5, 0], [0, 0, 2.35]], "born_charges_e": [{"site": "Sr", "mean": 2.5, "tensor": [[2.55, 0, 0], [0, 2.55, 0], [0, 0, 2.41]]}, {"site": "O1", "mean": -1.12, "tensor": [[-0.97, 0, 0], [0, -1.31, -0.2], [0, -0.21, -1.09]]}, {"site": "O2", "mean": -1.14, "tensor": [[-1.16, 0, 0], [0, -1.31, 0], [0, 0.09, -0.94]]}, {"site": "H1", "mean": 0.54, "tensor": [[0.4, 0.32, -0.13], [0.32, 0.62, -0.26], [-0.12, -0.26, 0.6]]}, {"site": "H2", "mean": 0.56, "tensor": [[1.03, -0.09, 0.05], [-0.12, 0.31, -0.04], [0.12, -0.05, 0.33]]}, {"site": "Br", "mean": -1.15, "tensor": [[-1.25, 0.03, 0], [-0.03, -1.25, 0], [0, 0, -0.94]]}]}, "measured": ["Measured: refractive index 1.557 (single crystal, at 589 nm, in the basal plane).", "Measured: refractive index 1.535 (single crystal, at 589 nm, along c)."], "ground_state": {"method": "r²SCAN+rVV10", "program": "dft", "energy_above_hull_meV_per_atom": 0, "magnetic_order": "none"}, "run_times": {"this_property": ["HSE06 single point (21 atoms, 16 k-points): 12 s on 16 vCPUs (AMD EPYC).", "HSE06 DFPT permittivity and Born charges with their ground state (21 atoms, 16 k-points, further k-points of its own for the field's response): 42 s on 16 vCPUs (AMD EPYC).", "Together these used 14 vCPU-minutes."]}}